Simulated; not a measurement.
{"formula": "TlSrCdBr5", "space_group": "C2/c", "property": "orbital make-up of the electronic states", "method": {"name": "r²SCAN+rVV10, with Löwdin's projections of the states", "program": "our DFT code", "known_error": "In our tests on 61 crystals, our DFT code and VASP agreed within 0.05 eV on a centre and 1 point on a share nine times in ten, but another choice of orbitals often changes a share by 10 to 60% of itself, and typically moves a centre by 0.1 eV, or by 0.3 for an early metal's d and 0.7 for a metal's p."}, "notes": ["Our DFT code projects the states on free atoms' orbitals, made orthogonal by Löwdin's method, and our own script averages over energy, so counts and shares are approximate.", "A shell's centre is the mean energy of the middle 80% of its filled states, over all its element's atoms, and its marks are the means around their 10% and 90% points. Its count includes its share of the bonds, so a formally empty shell has one too.", "In our tests against measurement (in arXiv:1505.05245 and arXiv:2007.11150), r²SCAN put the d states of Zn and Cd 1.6 to 3.2 eV too high.", "Energies are from the valence-band top, and states are counted down to −17 eV. A shell may have gaps between its marks, so its centre is a mean and needn't be a level. Weight in a distant band can pull a mark far out, and the centre too.", "The shares of the highest filled and the lowest empty state are means over any states that are degenerate with them. Those within 0.3 eV can differ, since a flatter band nearby can outweigh that state.", "The empty d shell of Sr is projected on for the shares, and not for the counts.", "The d shell of Sr is wide enough to take in part of the neighbours' states, so its weight in the filled states can be too high.", "These states are calculated without spin–orbit coupling, which would split Br 4p and Tl 6p.", "The remaining notes are on the crystal's structure and ground state.", "Without spin–orbit coupling, the gap in r²SCAN+rVV10 of a halide of Tl or Pb is typically about 10% too narrow.", "With spin–orbit coupling a gap in r²SCAN+rVV10 is usually too narrow, so it needn't be nearer the real one than the gap without."], "caution": "Some of these results are doubtful; see the notes after them.", "structure": {"cell": {"a": 9.492, "b": 12.829, "c": 10.351, "beta": 112.06}, "sites": [["Tl", "4e", 0, 0.3539, 0.25], ["Sr", "4a", 0, 0, 0], ["Cd", "4e", 0, 0.6773, 0.25], ["Br", "4e", 0, 0.1071, 0.25], ["Br", "8f", 0.1389, 0.2093, 0.626], ["Br", "8f", 0.1741, 0.4352, 0.9607]], "relaxed_in": "r²SCAN+rVV10", "starting_structure": "a calculated one from the Alexandria database"}, "values": {"filled_shells": {"Tl 6s": {"electrons_per_atom": 2.0, "centre_eV": -3.06, "lower_mark_eV": -4.0, "upper_mark_eV": -0.1}, "Tl 6p": {"electrons_per_atom": 0.8, "centre_eV": null, "lower_mark_eV": null, "upper_mark_eV": -0.9}, "Cd 4d": {"electrons_per_atom": 10.0, "centre_eV": -7.09, "lower_mark_eV": -7.2, "upper_mark_eV": -6.9}, "Br 4p": {"electrons_per_atom": 5.6, "centre_eV": -1.17, "lower_mark_eV": -2.6, "upper_mark_eV": -0.4}}, "shares_within_0.3_eV_of_the_valence_band_top_percent": {"Br 4p": 79, "Tl 6s": 17, "Sr 4d": 2, "Cd 4d": 1, "the rest": 1}, "shares_within_0.3_eV_of_the_conduction_band_bottom_percent": {"Tl 6p": 21, "Br 4p": 17, "Sr 4d": 5, "Tl 6s": 1, "the rest": 56}, "shares_of_the_highest_filled_state_percent": {"Br 4p": 73, "Tl 6s": 25, "the rest": 1}, "shares_of_the_lowest_empty_state_percent": {"Tl 6p": 16, "Br 4p": 14, "Sr 4d": 5, "Tl 6s": 1, "the rest": 63}}, "ground_state": {"method": "r²SCAN+rVV10", "program": "our DFT code", "energy_above_hull_meV_per_atom": 91, "magnetic_order": "none"}, "notes_on_the_results": {"notes": ["Part of Tl 6p lies far down, among the s bands, which pull its lower mark down to −13.6 eV, and can pull its centre too, which comes out at −3.69 eV, so neither is given as a value.", "The rest of the states lies in shells that aren't named, such as most elements' outer s, or in no orbital, as between the atoms. At the conduction-band bottom it is so large that the named shells are a poor description. Most metals' empty p shells aren't projected on, so their neighbours' counts and shares take in part of that weight."]}, "run_times": {"this_property": ["Our DFT code, r²SCAN+rVV10 single point with density of states, 2 runs (16 atoms, 48 k-points, 384-point k-mesh for the density of states): 44 to 60 s each on 16 vCPUs (Intel Xeon).", "Of these, the runs added for the analysis of the shells (methods run: r²SCAN+rVV10) used 12 vCPU-minutes.", "Of these, the runs added for the analysis of the band edges (methods run: r²SCAN+rVV10) used 16 vCPU-minutes.", "A calculation may also rest on runs that weren't added for it."]}}